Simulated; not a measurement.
{"formula": "KSb5S8", "space_group": "Pc", "property": "the gap and the moments in a hybrid functional", "method": {"name": "a hybrid functional, starting from the crystal as relaxed in r²SCAN+rVV10", "program": "dft", "settings": {"hybrid": "PBE0"}, "run_in": "PBE0", "as_run": ["The DFT code calculated the crystal as relaxed in r²SCAN+rVV10, with no atom moved, in PBE0, which has 25% exact exchange at every range, with the rest of exchange and correlation from PBE."], "in_general": "Bands and any moments are made self-consistent in the hybrid from the ground state's magnetic order, with atoms held and without spin–orbit coupling. The less a crystal screens, the more exact exchange it needs. In our tests against 125 nonmagnetic solids' measured gaps, HSE06 was mostly nearer where PBE0 gave under 5 eV, which averaged 0.5 too wide. PBE0 was nearer above. Beyond 6.5 eV both fell short. The DFT code gives the levels and the moments, and our own scripts find the band edges among them."}, "notes": ["The DFT code calculated the crystal as relaxed in r²SCAN+rVV10, with no atom moved, in PBE0, which has 25% exact exchange at every range, with the rest of exchange and correlation from PBE."], "values": {"band_gap_by_PBE0_in_eV": 2.84}, "structure": {"cell": {"a": 8.183, "b": 19.437, "c": 12.074, "beta": 131.16}, "sites": [["K", "2a", 0, 0.0507, 0], ["K", "2a", 0.0763, 0.441, 0.2703], ["Sb", "2a", 0.0549, 0.1294, 0.734], ["Sb", "2a", 0.2591, 0.2606, 0.2551], ["Sb", "2a", 0.2812, 0.2274, 0.5612], ["Sb", "2a", 0.4449, 0.3709, 0.0579], ["Sb", "2a", 0.4847, 0.0457, 0.4684], ["Sb", "2a", 0.5005, 0.4574, 0.7193], ["Sb", "2a", 0.6723, 0.1505, 0.2956], ["Sb", "2a", 0.68, 0.214, 0.0029], ["Sb", "2a", 0.8725, 0.2888, 0.8129], ["Sb", "2a", 0.9149, 0.3519, 0.5328], ["S", "2a", 0.0357, 0.1587, 0.2137], ["S", "2a", 0.0596, 0.4011, 0.8543], ["S", "2a", 0.077, 0.1105, 0.5429], ["S", "2a", 0.0961, 0.4606, 0.5517], ["S", "2a", 0.2483, 0.2781, 0.7317], ["S", "2a", 0.2973, 0.2243, 0.0818], ["S", "2a", 0.413, 0.0817, 0.9563], ["S", "2a", 0.4718, 0.4033, 0.2644], ["S", "2a", 0.513, 0.3423, 0.6034], ["S", "2a", 0.5118, 0.0355, 0.2797], ["S", "2a", 0.5509, 0.4927, 0.0547], ["S", "2a", 0.6286, 0.1972, 0.4648], ["S", "2a", 0.6517, 0.1661, 0.8058], ["S", "2a", 0.8562, 0.323, 0.0057], ["S", "2a", 0.8681, 0.0172, 0.6853], ["S", "2a", 0.914, 0.2936, 0.3518]], "relaxed_in": "r²SCAN+rVV10", "starting_structure": "a calculated one from the Materials Project"}, "notes_on_the_results": {"notes": ["Band gap (PBE0): 2.84 eV, indirect, from a point near k = (0.26, 0, 0.16) to a point near k = (0.17, 0.03, 0.15). At their nearest, the two edges' k-points lie 0.09 Å⁻¹ apart. The least direct gap is 2.86 eV, at a point near k = (0.17, 0.03, 0.15). r²SCAN+rVV10's own gap is 1.77 eV, and its least direct gap is 1.79 eV. Here k is in the reciprocal axes of the conventional cell."]}, "run_times": {"this_calculation": ["PBE0 single point with band energies (56 atoms, 4 k-points, bands at 9 k-points): 16 min on 32 vCPUs (Intel Xeon)."]}}